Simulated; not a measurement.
{"formula": "BaEuSn", "space_group": "Pnma", "property": "Bader charges", "method": {"name": "r²SCAN, with Bader's analysis of the density", "program": "our DFT code", "known_error": "In our tests on over 100 crystals, our DFT code's and VASP's mean charges of an element differed by 0.01 e in the median, and by about 0.3 e at most, in perchlorates, where our DFT code's match a calculation with all the electrons."}, "notes": ["A Bader charge is not an oxidation state: in a salt it's usually smaller, and in an alloy it also counts how the atoms share the space.", "Our own script averages the atoms' charges, and gives any maximum of the density on a bond between two like atoms of a non-metal or metalloid to those atoms.", "The values leave out spin–orbit coupling.", "The remaining notes are on the crystal's structure and ground state.", "r²SCAN puts Eu's filled 4f levels too high, which narrows the gap of a compound of divalent Eu or closes it, and its volume can be 5% too small.", "r²SCAN can choose the wrong magnetic order, or give one to a crystal that really has none."], "caution": "The crystal's structure or ground state is in some doubt; see the notes after the results.", "values": {"mean_charges_e": {"Ba": 1.15, "Eu": 1.1, "Sn": -2.25}, "mean_basin_volumes_Å3": {"Ba": 33.8, "Eu": 26.9, "Sn": 58.8}}, "structure": {"cell": {"a": 8.934, "b": 5.384, "c": 9.937}, "sites": [["Ba", "4c", 0.0222, 0.25, 0.1813], ["Eu", "4c", 0.144, 0.25, 0.5755], ["Sn", "4c", 0.2697, 0.25, 0.8922]], "relaxed_in": "r²SCAN", "starting_structure": "a calculated one from the Alexandria database"}, "ground_state": {"method": "r²SCAN", "program": "our DFT code", "energy_above_hull_meV_per_atom": 0, "magnetic_order": "antiferromagnetic"}, "notes_on_the_results": {"notes": ["The remaining notes are on the crystal's structure and ground state.", "In r²SCAN, a gap as narrow as this crystal's is often half the real one, or less."]}, "run_times": {"this_property": ["Our DFT code, r²SCAN single point with Bader charges (12 atoms, 200 k-points, spin-polarised): 2.2 min on 16 vCPUs (Intel Xeon)."]}}